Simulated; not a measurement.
{"series": "Ir(Me-amd)(CO)* (Me-amd is N,N'-dimethylacetamidinate, C4H9N2), on the clean faces of conductors", "what_changes": "the face", "about": "These values are gathered from the members' own records, and the series may have further members that aren't given here. A pair of members is compared in the methods that have both. The methods disagree on it if two put it in opposite orders, each by more than any stated margin, and it's otherwise too close to tell if one is within that margin. Signs are counted likewise. A percentage is null where the mean size is within the margin. Agreement between methods doesn't show that they're right.", "quantities": [{"quantity": "the energy of Ir(solid) + 5 CH4(g) + 2 NH3(g) + H2O(g) → Ir(Me-amd)(CO)* + 9.5 H2(g), in eV", "methods_and_checks": ["Plane-wave PAW DFT. rev-vdW-DF2 made the structures and vibrations, from starts that learned potentials proposed, and r²SCAN+rVV10, optB88-vdW and RPBE are single points on those structures. optB88-vdW is close kin to rev-vdW-DF2, so their agreement shows little, and RPBE has no dispersion, so it binds large fragments too weakly. A star marks what is adsorbed. Each fragment is alone in its cell on a clean face, where a film that grows is crowded and rough. Energies are electronic, with no zero-point energy unless they say so. Against 9 binding energies of H, O and small molecules on Ru, Rh and Ir, derived from measurements, the mean absolute error was 0.33 eV (29% of the mean size) in rev-vdW-DF2, 0.49 (43%) in r²SCAN+rVV10, 0.33 (29%) in optB88-vdW and 0.29 (25%) in RPBE. In rev-vdW-DF2, all of them were too strong. RPBE's error is mostly that of NH₃ and two alkanes, which it binds too weakly or not at all. In rev-vdW-DF2, 7 differences between them of over 0.2 eV (0.61 on average) were 25% off, and 100% had the right sign. So rev-vdW-DF2 missed our pass mark (0.2 eV and 25%, with differences under 50% off and 85% right in sign). Trends between faces are barely tested. No measured case had a halogen, a precursor or a large ligand, or was on Mo or a compound. In all 26 whole reactions that were checked against tabulated enthalpies (of metal halides, carbonyls and RuO₄), all four methods put the way from the gaseous precursor to the film too far uphill, by a mean 1.6 to 1.9 eV a molecule (47% to 57% of the mean size). Their spread doesn't show this error, and how it's shared among the steps is unknown."], "members": [{"member": "Ir(111)", "rev-vdW-DF2": 4.77, "r²SCAN+rVV10": 5.22, "optB88-vdW": 4.52, "RPBE": 7.42}, {"member": "IrAl(110)", "rev-vdW-DF2": 4.7, "r²SCAN+rVV10": 5.25, "optB88-vdW": 4.46, "RPBE": 7.06}, {"member": "IrSi(011)", "rev-vdW-DF2": 3.97, "r²SCAN+rVV10": 4.48, "optB88-vdW": 3.76, "RPBE": 6.17}], "agreement": {"margin": 0.05, "all methods but RPBE": {"on_each_member's_sign": {"agree": 3, "disagree": 0}, "on_each_pair's_order": {"agree": 2, "disagree": 0, "too_close_to_tell": 1}}, "all methods": {"on_each_member's_sign": {"agree": 3, "disagree": 0}, "on_each_pair's_order": {"agree": 2, "disagree": 0, "too_close_to_tell": 1}}, "r²SCAN+rVV10 against rev-vdW-DF2": {"on_each_member's_sign": {"agree": 3, "disagree": 0}, "on_each_pair's_order": {"agree": 2, "disagree": 0, "too_close_to_tell": 1}, "mean_difference": 0.503, "mean_absolute_difference_as_percent_of_the_mean_size": 11.2, "mean_absolute_difference_in_changes_between_members_as_percent_of_their_mean_size": 12.5}, "optB88-vdW against rev-vdW-DF2": {"on_each_member's_sign": {"agree": 3, "disagree": 0}, "on_each_pair's_order": {"agree": 3, "disagree": 0}, "mean_difference": -0.233, "mean_absolute_difference_as_percent_of_the_mean_size": 5.2, "mean_absolute_difference_in_changes_between_members_as_percent_of_their_mean_size": 5.0}, "RPBE against rev-vdW-DF2": {"on_each_member's_sign": {"agree": 3, "disagree": 0}, "on_each_pair's_order": {"agree": 3, "disagree": 0}, "mean_difference": 2.4, "mean_absolute_difference_as_percent_of_the_mean_size": 53.6, "mean_absolute_difference_in_changes_between_members_as_percent_of_their_mean_size": 56.3}}}]}